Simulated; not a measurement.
{"formula": "Bi3SbO7", "space_group": "P-1", "property": "spin–orbit splittings at the band edges", "method": {"name": "r²SCAN with spin–orbit coupling", "program": "dft", "known_error": "In our tests on 11 semiconductors with no atom heavier than tellurium, r²SCAN's split-off energies were typically 5% under the measured ones (in Carrier and Wei, arXiv:cond-mat/0403409), while its gaps are usually too narrow, and its spin splittings have had only one test against measurement (Sakano et al., arXiv:1205.3005)."}, "notes": ["The bands, and so the gap, were made self-consistent with spin–orbit coupling, with no atom moved.", "The crystal has an inversion, which with time reversal keeps every level twofold, so no band's spins are split.", "Coordinates of k are in the reciprocal axes of the conventional cell.", "The remaining notes are on the crystal's structure and ground state.", "With spin–orbit coupling a gap in r²SCAN is usually too narrow, so it needn't be nearer the real one than the gap without."], "values": {"r²SCAN_gap_without_the_coupling_eV": 2.84, "r²SCAN_gap_with_the_coupling_eV": 2.59, "valence_top_at": "near k = (−0.12, 0.25, 0.29)", "conduction_bottom_at": "near k = (0.26, 0.39, −0.05)", "valence_spin_splitting_meV": 0, "valence_spin_splitting_coefficient_α_eV_Å": 0, "conduction_spin_splitting_meV": 0, "conduction_spin_splitting_coefficient_α_eV_Å": 0}, "measured": ["Measured: band gap 2.71 eV (powder, UV-vis diffuse reflectance)."], "structure": {"cell": {"a": 6.643, "b": 7.032, "c": 7.62, "alpha": 73.5, "beta": 89.24, "gamma": 75.84}, "sites": [["Bi", "2i", 0.2611, 0.543, 0.3678], ["Bi", "2i", 0.2647, 0.4962, 0.8777], ["Bi", "2i", 0.4883, 0.009, 0.2557], ["Sb", "1a", 0, 0, 0], ["Sb", "1b", 0, 0, 0.5], ["O", "2i", 0.0942, 0.9279, 0.2687], ["O", "2i", 0.1118, 0.7026, 0.6189], ["O", "2i", 0.1141, 0.7017, 0.0355], ["O", "2i", 0.2738, 0.0576, 0.524], ["O", "2i", 0.2741, 0.0499, 0.9424], ["O", "2i", 0.4703, 0.3775, 0.1839], ["O", "2i", 0.4722, 0.3381, 0.6371]], "relaxed_in": "r²SCAN", "starting_structure": "a measured one from the Crystallography Open Database"}, "ground_state": {"method": "r²SCAN", "program": "dft", "energy_above_hull_meV_per_atom": 0, "magnetic_order": "none"}, "notes_on_the_results": {"notes": ["Without the coupling, neither edge is a threefold level that lies clear of the other bands, so no split-off energy is given.", "The remaining notes are on the crystal's structure and ground state.", "Without spin–orbit coupling, a wide gap in r²SCAN of an oxide of Bi is typically within about 10% of the measured edge of absorption."]}, "run_times": {"this_property": ["r²SCAN+SOC single point with band energies (22 atoms, 36 k-points, with a search for the band edges over many further k-points): 32 s on 16 vCPUs (AMD EPYC)."]}}